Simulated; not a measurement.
{"formula": "ZnGa4Al", "space_group": "C2/c", "property": "Bader charges", "method": {"name": "r²SCAN, with Bader's analysis of the density", "program": "our DFT code", "known_error": "In our tests on over 100 crystals, our DFT code's and VASP's mean charges of an element differed by 0.01 e in the median, and by about 0.3 e at most, in perchlorates, where our DFT code's match a calculation with all the electrons."}, "notes": ["A Bader charge is not an oxidation state: in a salt it's usually smaller, and in an alloy it also counts how the atoms share the space.", "Our own script averages the atoms' charges, and gives any maximum of the density on a bond between two like atoms of a non-metal or metalloid to those atoms.", "Electrons between the atoms, as in an electride, count as an atom's unless the density has a maximum there."], "values": {"mean_charges_e": {"Zn": -0.08, "Ga": -0.19, "Al": 0.84}, "mean_basin_volumes_Å3": {"Zn": 16.7, "Ga": 18.8, "Al": 13.1}}, "structure": {"cell": {"a": 5.532, "b": 14.583, "c": 5.642, "beta": 112.65}, "sites": [["Zn", "4e", 0, 0.1305, 0.25], ["Ga", "8f", 0.2512, 0.2903, 0.2581], ["Ga", "8f", 0.2614, 0.0276, 0.8074], ["Al", "4e", 0, 0.631, 0.25]], "relaxed_in": "r²SCAN", "starting_structure": "a calculated one from the Alexandria database"}, "ground_state": {"method": "r²SCAN", "program": "our DFT code", "energy_above_hull_meV_per_atom": 115, "magnetic_order": "none"}, "run_times": {"this_property": ["Our DFT code, r²SCAN single point with Bader charges (12 atoms, 480 k-points): 18 s on 16 vCPUs (AMD EPYC)."]}}